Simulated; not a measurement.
{"formula": "Mg3Sn4", "space_group": "R-3m", "property": "orbital make-up of the electronic states", "method": {"name": "r²SCAN, with Löwdin's projections of the states", "program": "our DFT code", "known_error": "In our tests on 61 crystals, our DFT code and VASP agreed within 0.05 eV on a centre and 1 point on a share nine times in ten, but another choice of orbitals often changes a share by 10 to 60% of itself, and typically moves a centre by 0.1 eV, or by 0.3 for an early metal's d and 0.7 for a metal's p."}, "notes": ["Our DFT code projects the states on free atoms' orbitals, made orthogonal by Löwdin's method, and our own script averages over energy, so counts and shares are approximate.", "A shell's centre is the mean energy of the middle 80% of its filled states, over all its element's atoms, and its marks are the means around their 10% and 90% points. Its count includes its share of the bonds, so a formally empty shell has one too.", "Energies are from the Fermi level, and states are counted down to −17 eV. A shell may have gaps between its marks, so its centre is a mean and needn't be a level. Weight in a distant band can pull a mark far out, and the centre too.", "Densities of states are of both spins, and are converged to about 5%, except beside narrow peaks and in dips. Those at the Fermi level are averaged over about 0.1 eV, so beside a steep edge they take in its tail.", "The rest of the states lies in shells that aren't named, such as most elements' outer s, or in no orbital, as between the atoms. Most metals' empty p shells aren't projected on, so their neighbours' counts and shares take in part of that weight.", "These states are calculated without spin–orbit coupling, which would split Sn 5p.", "The remaining notes are on the crystal's structure and ground state.", "r²SCAN puts grey tin, the reference for Sn, about 0.1 eV per atom too far below white tin, the metal (against the real difference in Mehl et al., arXiv:2010.07168). So a metal's formation energy can be about 0.1 eV too high for each Sn atom, as our fit to measured intermetallics also finds, with a wide scatter. That changes its energy above the hull only where elemental Sn is a competing phase."], "structure": {"cell": {"a": 5.028, "c": 24.267}, "sites": [["Mg", "3a", 0, 0, 0], ["Mg", "6c", 0, 0, 0.2526], ["Sn", "6c", 0, 0, 0.1296], ["Sn", "6c", 0, 0, 0.3803]], "relaxed_in": "r²SCAN", "starting_structure": "a calculated one from the Alexandria database"}, "values": {"filled_shells": {"Sn 5s": {"electrons_per_atom": 1.8, "centre_eV": -7.05, "lower_mark_eV": -9.4, "upper_mark_eV": -2.2}, "Sn 5p": {"electrons_per_atom": 3.1, "centre_eV": -2.82, "lower_mark_eV": -6.6, "upper_mark_eV": -0.6}}, "states_at_the_fermi_level_per_eV_per_atom": 0.42, "mean_states_per_eV_per_atom_in_ranges_from_the_fermi_level": {"−1.5 to 0 eV": 0.4, "−0.3 to 0 eV": 0.42, "0 to 0.3 eV": 0.41, "0 to 1.5 eV": 0.47}, "shares_at_the_fermi_level_percent": {"Sn 5p": 71, "Sn 5s": 11, "the rest": 18}, "states_at_the_fermi_level_per_eV_per_atom_of_its_element": {"Sn 5s": 0.082, "Sn 5p": 0.52}}, "ground_state": {"method": "r²SCAN", "program": "our DFT code", "energy_above_hull_meV_per_atom": 153, "magnetic_order": "none"}, "notes_on_the_results": {"notes": ["Within 1.5 eV of the Fermi level the density of states, per eV and atom and averaged over about 0.1 eV, is highest (0.55) at +1.45 eV. Within 1.5 eV of the Fermi level it is lowest (0.27) at −0.70 eV."]}, "run_times": {"this_property": ["Our DFT code, r²SCAN single point with density of states (7 atoms, 8×8×8 k-mesh, 15×15×15 k-mesh for the density of states): 15 s on 16 vCPUs (AMD EPYC)."]}}